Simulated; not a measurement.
{"formula": "Ag2Cr3SbS8", "space_group": "R-3m", "property": "band gap", "method": {"name": "HSE06, without phonons or spin–orbit coupling, but for the values that name the coupling", "program": "dft", "known_error": "In our tests on 44 magnetic insulators of 3d metals, HSE06 missed the measured gap, mostly an edge of absorption, by 0.7 eV on average, and was usually too wide."}, "notes": ["Whether the gap is direct is judged in the zone of the magnetic cell, which is twice as large as the crystal's primitive cell and folds its bands.", "HSE06 can open a false gap in a magnetic chalcogenide, pnictide or intermetallic compound of V, Cr, Fe, Co or Ni that is really a metal, or make a real gap far too wide: in one of our tests three times the measured one.", "That is with the moments along c, and is only an estimate, since a magnet's band edges may be other states in the two methods.", "The remaining notes are on the crystal's structure and ground state.", "r²SCAN can choose the wrong magnetic order, or give one to a crystal that really has none."], "caution": "The crystal's structure or ground state is in some doubt; see the notes after the results.", "values": {"band_gap_eV": 0.39, "gap_type": "direct", "least_direct_gap_eV": 0.39, "band_gap_with_spin_orbit_eV": 0.38}, "structure": {"cell": {"a": 7.252, "c": 18.098}, "sites": [["Ag", "6c", 0, 0, 0.3672], ["Cr", "9d", 0.5, 0, 0.5], ["Sb", "3a", 0, 0, 0], ["S", "6c", 0, 0, 0.2333], ["S", "18h", 0.1538, 0.8462, 0.0916]], "relaxed_in": "r²SCAN", "starting_structure": "a guess, made by putting other elements into another crystal's structure, and relaxing or resizing it with learned potentials"}, "ground_state": {"method": "r²SCAN", "program": "dft", "energy_above_hull_meV_per_atom": 0, "band_gap_eV": 0.09, "band_gap_with_spin_orbit_eV": 0.07, "magnetic_order": "antiferromagnetic"}, "notes_on_the_results": {"notes": ["The gap with spin–orbit coupling is HSE06's, less the 0.01 eV that the coupling takes from the gap in r²SCAN on this structure.", "The coupling changes the ground state's gap, and its direct gaps on average, by so little that the bands are taken not to be inverted by it.", "The remaining notes are on the crystal's structure and ground state.", "The ground state's band edges weren't searched for again with spin–orbit coupling, so its gap with that may be too wide.", "Calculated moments can open a gap as narrow as this crystal's in one that is really a metal, as r²SCAN's do in TaSe₂, though a real gap may also be wider."]}, "run_times": {"this_property": ["HSE06 single point with band energies, 3 runs (28 atoms, 16 k-points, spin-polarised): from 83 s (bands at 3 k-points) to 91 s (bands at 2 k-points) on 16 vCPUs (AMD EPYC), summing to 4.3 min.", "PBEsol+U single point, 6 runs (28 atoms, 4 k-points, spin-polarised): 10 to 18 s each on 4 vCPUs (AMD EPYC), summing to 83 s.", "PBEsol+U search for the lowest filling of the orbitals (28 atoms, 4 k-points, spin-polarised, light settings): 8 s on 4 vCPUs (AMD EPYC).", "HSE06 single point with band energies (28 atoms, 16 k-points, bands at 2 k-points, spin-polarised): 3.5 min on 32 vCPUs (AMD EPYC).", "Together these used 3.1 vCPU-hours."]}}